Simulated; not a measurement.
{"formula": "MnGa2TeSe3", "space_group": "P1", "property": "surface energy and band edges", "of": {"face": "(0 1 0)", "terminations": ["Te, with Mn at 0.73 Å beneath it as cut", "Se, with Ga at 0.61 Å beneath it as cut"]}, "method": {"name": "r²SCAN+rVV10 on a slab", "program": "dft"}, "notes": ["The cut breaks 2.8 Ga–Te (2.60 Å) and 2.8 Mn–Se (2.54 Å) bonds per nm², for the two new faces together.", "The slab's two sides differ, so its energy and stress are their means, and any pair of numbers is in the order of the terminations.", "The slab is bare and stoichiometric. A learned potential (PET-OMat) chose its cut.", "The values leave out spin–orbit coupling.", "The remaining notes are on the crystal's structure and ground state.", "Without a U, the gap in r²SCAN+rVV10 of a compound with moments on an open d shell can be several times too narrow.", "r²SCAN+rVV10 can choose the wrong magnetic order, or give one to a crystal that really has none."], "caution": "Some of these results are doubtful; see the notes after them.", "structure": {"cell": {"a": 5.723, "b": 5.824, "c": 6.787, "alpha": 113.96, "beta": 114.34, "gamma": 90.85}, "sites": [["Mn", "1a", 0, 0, 0], ["Ga", "1a", 0.5281, 0.4875, 0.012], ["Ga", "1a", 0.7842, 0.2587, 0.5209], ["Te", "1a", 0.3974, 0.8602, 0.2925], ["Se", "1a", 0.156, 0.1219, 0.7491], ["Se", "1a", 0.626, 0.6048, 0.7459], ["Se", "1a", 0.9085, 0.3944, 0.2776]], "relaxed_in": "r²SCAN+rVV10", "starting_structure": "a calculated one from the Open Quantum Materials Database", "slab": {"atoms": 42, "thickness_A": 15.6, "surface_cell": {"a": 6.79, "b": 10.63, "gamma": 78.8}}}, "values": {"mean_surface_energy_J_per_m2": null, "ionisation_energy_eV": null, "electron_affinity_eV": null}, "ground_state": {"method": "r²SCAN+rVV10", "program": "dft", "energy_above_hull_meV_per_atom": 15, "magnetic_order": "antiferromagnetic"}, "notes_on_the_results": {"notes": ["As cut, the slab has an electric field inside, from a polar cut or from charge that passes between its sides, and it wasn't relaxed. Another termination of this face needn't have one. Such a field tilts a slab's levels, and makes its energy depend on its thickness. So its figures are unreliable, and none is given as a value."], "on_the_method": {"known_error": "None applies, since it gives no value."}}, "run_times": {"this_property": ["The learned potential PET-OMat, first guess at the structure, which DFT may not use (14 atoms): 13 s on 4 vCPUs (AMD EPYC).", "The learned potential PET-OMat, screening and relaxations of candidate slabs, 6 runs (at most 96 atoms): from 70 s (1 face) to 4.6 min (14 faces) on 16 vCPUs (AMD EPYC), summing to 13 min.", "r²SCAN+rVV10 single point, 35 runs (spin-polarised): from 14 s (14 atoms, 30 k-points) to 10 min (70 atoms, 40 k-points, cell with vacuum) on 16 vCPUs (AMD EPYC), summing to 1.8 h.", "r²SCAN+rVV10 relaxation in a fixed cell, 2 runs (spin-polarised, cell with vacuum, 10 steps): 74 s (28 atoms, 6 k-points) and 2.7 min (42 atoms, 8 k-points) on 16 vCPUs (AMD EPYC).", "r²SCAN+rVV10 single point with band energies, 2 runs (spin-polarised): 12 s (14 atoms, 24 k-points, bands at 1 k-point) and 3.6 min (42 atoms, 15 k-points, bands at 22 k-points, cell with vacuum) on 16 vCPUs (AMD EPYC).", "HSE06 single point with band energies (14 atoms, 24 k-points, bands at 5 k-points, spin-polarised): 89 s on 16 vCPUs (AMD EPYC).", "HSE06 single point (28 atoms, 6 k-points, spin-polarised, cell with vacuum): 3.8 min on 16 vCPUs (AMD EPYC).", "Together these used 36 vCPU-hours.", "These runs were for 10 cuts of its faces together."]}}